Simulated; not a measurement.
{"step": "CH2C* → CH2* + C*", "face": "Pt(111)", "about": "Part of a network of reactions for the thermal atomic layer deposition of Pt on itself. The slab was cut from the crystal at rev-vdW-DF2's lattice (a = 3.954 Å), and is 6.8 Å thick, with its lowest 50% of atoms held. In rev-vdW-DF2's tests of this slab with Cl, CO and an adatom, a finer k-mesh than the energies' moved an energy of adsorption by up to 0.02 eV (1.5%), a wider cell (where the site was the same) by 0.03 eV (1.7%), and more held layers by 0.04 eV (2.7%), where the percentages are of those energies' mean size.", "method": "Plane-wave PAW DFT in our DFT code. rev-vdW-DF2 made the structures and vibrations, from starts that learned potentials proposed, and r²SCAN+rVV10, optB88-vdW and RPBE are single points on those structures. optB88-vdW is close kin to rev-vdW-DF2, so their agreement shows little, and RPBE has no dispersion, so it binds large fragments too weakly. A star marks what is adsorbed. Each fragment is alone in its cell on a clean face, where a film that grows is crowded and rough. Energies are electronic, with no zero-point energy unless they say so. The slab is Pt76, with its lowest 38 atoms held, in a cell of 1.29 nm² by 22.5 Å, with a dipole correction. Its k-mesh is 2×2 shifted for structures and 3×3 shifted for energies, which are extrapolated from a Gaussian smearing of 0.2 eV. Each energy had a search for lower electronic states. rev-vdW-DF2's also tested for a magnet, and the other methods have spin only where it found one. Wavenumbers are with the slab held still, so by the reduced mass the stretch of a bond to one of its atoms is too low, by up to about half where that atom is much the lighter. Reactants and products are each at their lowest found, and apart, from runs that aren't among those timed here. Atoms count as bonded within 1.22 times the sum of their covalent radii plus 0.1 Å, and hollows of different stacking aren't told apart.", "search": "The learned potential PET-MAD began 18 scans and 40 guesses with the bonds half made, and refined the lowest, which it also tried at 24 other places. Another learned potential climbed from 32 copies of the lowest tops. DFT tried 4 of the lowest paths, and a lower one may exist. Moves between sites and conformers are taken to be faster than the step. One calculator jumped between all these structures, which is the likely cause of any warning on its trajectory's energy.", "known_errors": ["Against 15 barriers of small molecules on Ru, Rh, Ir and NiAl, derived from measurements (three are those of functionals that match molecular beams, one of them RPBE), the mean absolute error was 0.41 eV (46% of the mean size) in rev-vdW-DF2, 0.50 (55%) in r²SCAN+rVV10, 0.35 (39%) in optB88-vdW and 0.16 (18%) in RPBE. On average rev-vdW-DF2 put the 7 from the gas 0.56 eV (77%) too low, the 5 splittings on the surface 0.29 eV (31%) too low and the 3 recombinations 0.28 eV (22%) too high. In rev-vdW-DF2, 29 differences between them of over 0.2 eV (0.87 on average) were 58% off, and 86% had the right sign. So rev-vdW-DF2 missed our pass mark (0.2 eV and 25%, with differences under 50% off and 85% right in sign). RPBE met it. Trends between faces are barely tested. No measured case had a halogen, a precursor or a large ligand, or was on Mo or a silicide.", "A random 162 steps were searched again on PET-MAD alone, about three times as hard and from another seed. In rev-vdW-DF2 its top was over 0.1 eV lower (about 14% of a typical barrier) in 24, and that much higher in 11. Only 10 of the lower ones were converged saddles that lead to the products, and those were at most 0.5 eV lower.", "As a test of the program alone, VASP made r²SCAN+rVV10 single points on the same structures for 1099 steps of smaller fragments without spin. Its barriers differed from our DFT code's by a mean 0.004 eV (0.6% of their mean size), and by at most 0.03."], "outcome": "The top is a saddle that was converged on DFT's forces, with a negative curvature along its mode. DFT relaxations from its two sides gave the structures before and after it. Those could stop at 0.05 eV/Å, so either may be a shelf and no true minimum.", "top_above_the_reactants_eV": {"rev-vdW-DF2": 2.04, "r²SCAN+rVV10": 2.07, "optB88-vdW": 2.09, "RPBE": 2.11, "range": "0.07 eV, 3% of their mean size (0.05 eV without RPBE)"}, "reaction_energy_eV": {"rev-vdW-DF2": 0.64, "r²SCAN+rVV10": 0.53, "optB88-vdW": 0.67, "RPBE": 0.72, "range": "0.19 eV, 30% of their mean size (0.14 eV without RPBE)", "signs": "agree"}, "rates": {"about": "By transition-state theory, at kT/h over the highest in free energy of the top and the two sides, with no tunnelling, diffusion or count of equivalent paths. Where two fragments meet, a constant is per site, and is to be multiplied by both coverages. The adsorbate's atoms vibrate harmonically on a rigid slab, with imaginary modes and those under 50 cm⁻¹ raised to that, which understates the entropy of what is loosely bound.", "°C": [200, 300, 400], "forward": {"rev-vdW-DF2_zero_point_change_to_the_top_eV": -0.09, "rev-vdW-DF2_prefactor_over_the_top_at_300_°C_per_s": "9.0e+12", "log10_rate_constant_per_s": {"rev-vdW-DF2": [-7.8, -4.2, -1.6], "r²SCAN+rVV10": [-8.3, -4.5, -1.9], "optB88-vdW": [-8.4, -4.6, -2.0], "RPBE": [-8.6, -4.8, -2.1], "range": [0.8, 0.6, 0.5], "range_without_RPBE": [0.6, 0.4, 0.4]}}, "backward": {"rev-vdW-DF2_zero_point_change_to_the_top_eV": -0.04, "rev-vdW-DF2_prefactor_over_the_top_at_300_°C_per_s": "8.4e+12", "log10_rate_constant_per_s": {"rev-vdW-DF2": [-1.6, 1.0, 2.8], "r²SCAN+rVV10": [-3.2, -0.3, 1.7], "optB88-vdW": [-1.9, 0.7, 2.6], "RPBE": [-1.5, 1.0, 2.9], "range": [1.7, 1.3, 1.2], "range_without_RPBE": [1.6, 1.3, 1.1]}}}, "in_rev-vdW-DF2": {"apart": {"CH2C*": "C to 3 Pt; C to 1 Pt", "CH2*": "C to 2 Pt", "C*": "C to 3 Pt"}, "along_the_path": {"before": {"eV_against_the_top_on_the_structures_mesh": -1.81, "parting_C1–C2_Å": 1.41, "bonded": "C to 3 Pt; C to 1 Pt"}, "top": {"eV_against_the_top_on_the_structures_mesh": 0.0, "parting_C1–C2_Å": 1.94, "bonded": "C to 3 Pt; C to 2 Pt"}, "after": {"eV_against_the_top_on_the_structures_mesh": -1.05, "parting_C1–C2_Å": 2.83, "bonded": "C to 3 Pt; C to 2 Pt"}}, "at_the_top": {"bonds_to_the_slab_Å": {"C1–Pt(s)": [1.93, 1.96, 1.97], "C2–Pt(s)": [2.06, 2.29]}, "own_bonds_Å": {"C2–H3": 1.1, "C2–H4": 1.1}, "bader_charge_e": -0.25, "bader_charges_e": {"C1": -0.27, "C2": -0.16, "H3": 0.1, "H4": 0.08}, "work_function_eV": {"clean": 5.95, "with_it": 5.59}, "d_band_centre_of_the_bonded_atoms_when_clean_eV": -2.18, "largest_move_of_a_slab_atom_Å": 0.23, "wavenumbers_cm-1": "456i 209 344 484 517 600 630 764 885 1324 2960 3040", "structure_Å": "C1 0.00 0.00 0.93; C2 -1.74 0.25 1.76; H3 -1.51 -0.59 2.42; H4 -1.97 1.15 2.34; Pt(s) -0.42 -1.64 -0.01; Pt(s) -0.87 1.53 0.07; Pt(s) 1.81 0.24 0.20; Pt(s) -2.97 -0.33 0.21"}}, "run_times": ["a search for a fragment's poses with the learned potential PET-MAD (80 atoms): 171 s on 16 vCPUs (Intel Xeon).", "a search for a step's saddles with the learned potential PET-MAD (80 atoms): 1,021 s on 16 vCPUs (AMD EPYC).", "rev-vdW-DF2 search for a saddle and its ends in our DFT code, with the learned potential PET-MAD choosing the steps, 2 runs (80 atoms): 1,174 to 1,859 s each on 16 vCPUs (Intel Xeon).", "rev-vdW-DF2 relaxation of a slab in our DFT code (76 atoms): 85 s on 16 vCPUs (Intel Xeon).", "rev-vdW-DF2 single point on a slab in our DFT code, with a search for lower electronic states, 3 runs (76 to 80 atoms): 46 to 919 s each on 16 vCPUs (AMD EPYC, Intel Xeon).", "r²SCAN+rVV10 single point on a slab in our DFT code, with a search for lower electronic states, 2 runs (76 to 80 atoms): 208 to 250 s each on 16 vCPUs (AMD EPYC).", "optB88-vdW single point on a slab in our DFT code, with a search for lower electronic states, 2 runs (76 to 80 atoms): 71 to 137 s each on 16 vCPUs (AMD EPYC).", "RPBE single point on a slab in our DFT code, with a search for lower electronic states, 2 runs (76 to 80 atoms): 78 to 127 s each on 16 vCPUs (AMD EPYC, Intel Xeon).", "searches for saddles and their ends with a learned potential, and not DFT (80 atoms): 23 s on one shared H100.", "rev-vdW-DF2 force constants of an adsorbate by finite differences in our DFT code (80 atoms): 699 s on 16 vCPUs (AMD EPYC)."]}